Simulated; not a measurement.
{"formula": "HfTiMnIn", "space_group": "P4mm", "property": "relaxed structure and formation energy", "method": {"name": "r²SCAN", "program": "dft", "known_error": "On magnetic metals in our tests, it missed measured formation enthalpies by 0.08 eV per atom and volumes by 2% on average. Its competing phases and elements may have used any of our builds. Put on one zero, their energies agreed within 0.13 meV per atom in nine of ten, but about one magnetic run in fifty ended in another state."}, "notes": ["A learned potential took the relaxation's first steps, and DFT finished it. No distortion of lower symmetry was looked for, except any that an order of spins or orbitals brings, so the crystal may be unstable against one.", "The values with spin–orbit coupling rest on a further run, with no atom moved and the spins started along c. All the others leave it out.", "In our tests the cohesive energies of 22 transition metals missed by 0.4 eV per atom on average, and a compound carries its elements' errors in proportion.", "The states at the Fermi level are averaged over about 0.1 eV.", "Our list of phases has no other structure of this formula, so none was compared.", "r²SCAN can give a metal moments that are too large, or that the real one lacks, and can choose the wrong order."], "structure": {"cell": {"a": 3.255, "c": 6.841}, "sites": [["Hf", "1a", 0, 0, 0], ["Ti", "1a", 0, 0, 0.4263], ["Mn", "1b", 0.5, 0.5, 0.2414], ["In", "1b", 0.5, 0.5, 0.6941]], "relaxed_in": "r²SCAN", "before_relaxation": {"source": "a calculated one from the Alexandria database", "space_group": "P4mm", "cell": {"a": 3.113, "c": 7.222}, "sites": [["Hf", "1a", 0, 0, 0], ["Ti", "1a", 0, 0, 0.4069], ["Mn", "1b", 0.5, 0.5, 0.2282], ["In", "1b", 0.5, 0.5, 0.6863]]}}, "values": {"formation_energy_eV_per_atom": -0.179, "energy_above_hull_meV_per_atom": 62, "cohesive_energy_eV_per_atom": 4.35, "band_gap_eV": 0.0, "states_at_fermi_level_per_eV_per_atom": 0.55, "unenhanced_sommerfeld_coefficient_mJ_per_K2_per_mol_of_atoms": 1.28, "density_g_per_cm3": 9.07, "volume_Å3_per_atom": 18.13, "magnetic_order": "ferrimagnetic", "kind_of_order_is_decided_in_this_method": true, "net_moment_μB_per_formula_unit": 0.87, "formation_energy_with_spin_orbit_eV_per_atom": -0.182, "band_gap_with_spin_orbit_eV": 0.0, "states_at_fermi_level_with_spin_orbit_per_eV_per_atom": 0.55, "dimensions_of_bonding": 3, "is_polar": true, "nearest_neighbours_Å": {"Ti–Mn": 2.63, "Hf–Mn": 2.83, "Ti–In": 2.94}, "neighbours": {"Hf": "4 Mn at 2.83 Å, 1 Ti at 2.92 Å, 4 In at 3.11 Å and 4 Hf at 3.26 Å", "Ti": "4 Mn at 2.63 Å, 1 Hf at 2.92 Å, 4 In at 2.94 Å and 4 Ti at 3.26 Å", "Mn": "4 Ti at 2.63 Å, 4 Hf at 2.83 Å and 1 In at 3.10 Å", "In": "4 Ti at 2.94 Å, 1 Mn at 3.10 Å, 4 Hf at 3.11 Å and 4 In at 3.26 Å"}, "shortest_distances_of_other_pairs_Å": {"Mn–Mn": 3.26}, "lowest_mixture_of_other_formulas": [{"formula": "Ti2MnIn", "space_group": "F-43m", "share_of_atoms": 0.5, "formation_energy_eV_per_atom": -0.263, "structure_is_from": "the Materials Project"}, {"formula": "Hf5In3", "space_group": "P4/mmm", "share_of_atoms": 0.25, "formation_energy_eV_per_atom": -0.231, "structure_is_from": "Alexandria"}, {"formula": "HfMn2", "space_group": "P6_3/mmc", "share_of_atoms": 0.188, "formation_energy_eV_per_atom": -0.192, "structure_is_from": "the Materials Project"}, {"formula": "HfIn", "space_group": "P4/mmm", "share_of_atoms": 0.062, "formation_energy_eV_per_atom": -0.257, "structure_is_by_analogy": true}], "energy_above_that_mixture_meV_per_atom": 62}, "notes_on_the_results": {"notes": ["The hull is built from a list of measured and predicted phases of these elements, in the same method. Most of those were relaxed by a learned potential and then loosely by DFT, which in a few left the potential's cell as it was. Where a further search of such a phase's structure and magnetic order ended lower and lowers the hull, that result counts.", "The formation energy is relative to hcp Hf, ω-Ti (lower in r²SCAN than its usual form), antiferromagnetic δ-Mn (lower in r²SCAN than its usual form) and tetragonal In."]}, "run_times": {"relaxation_and_ground_state": ["The learned potential PET-OMat, first guess at the structure, which DFT may not use (4 atoms): 8 s on 4 vCPUs (Intel Xeon).", "r²SCAN single point, 3 runs (4 atoms, spin-polarised): from 23 s (576 k-points, light settings) to 68 s (128 k-points) on 4 vCPUs (AMD EPYC), summing to 2.1 min.", "r²SCAN relaxation, 4 runs (4 atoms, spin-polarised): from 19 s (512 k-points, 5 steps) to 40 s (576 k-points, 8 steps) on 4 vCPUs (AMD EPYC), summing to 2.0 min.", "r²SCAN relaxation, 4 runs: from 13 s (8 atoms, 288 k-points, spin-polarised, 4 steps) to 40 s (4 atoms, 3,072 k-points, spin-polarised, 5 steps) on 16 vCPUs (AMD EPYC), summing to 1.7 min.", "r²SCAN single point, 17 runs (light settings): from 8 s (4 atoms, 648 k-points) to 40 s (8 atoms, 288 k-points, spin-polarised) on 4 vCPUs (AMD EPYC), summing to 6.0 min.", "r²SCAN single point, 9 runs (spin-polarised): from 14 s (8 atoms, 288 k-points, light settings) to 41 s (16 atoms, 768 k-points) on 16 vCPUs (AMD EPYC), summing to 3.5 min.", "r²SCAN single point with band energies (4 atoms, 2,800 k-points, bands at 269 k-points, spin-polarised): 17 s on 16 vCPUs (AMD EPYC).", "r²SCAN single point with density of states (4 atoms, 2,000 k-points, spin-polarised): 30 s on 4 vCPUs (AMD EPYC).", "r²SCAN+SOC single point with density of states (4 atoms, 2,000 k-points): 29 s on 16 vCPUs (AMD EPYC).", "Together these used 2.3 vCPU-hours."]}}